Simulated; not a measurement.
{"formula": "TbNiSb", "space_group": "F-43m", "property": "lattice thermal conductivity", "of": {"temperature_K": 300}, "method": {"name": "the phonons' Boltzmann equation with three-phonon, four-phonon and isotope scattering, and wave-like tunnelling between branches, on forces from r²SCAN", "program": "Our DFT code, phono3py 4.13 and FourPhonon 1.3, with our own scripts for the force constants", "known_error": "In our test of r²SCAN near 300 K on 44 crystals that are bonded in three dimensions, it lay typically 13% above single crystals' measured values and 50% above polycrystals', and one in ten was off by a factor of 2."}, "notes": ["The conductivity is a mean over directions, for the perfect lattice as it is at 0 K, whether or not that survives to this temperature.", "The force constants were fitted to the forces in 78 randomly displaced supercells, with Born charges found by perturbation theory in our DFT code with r²SCAN.", "The strongest bonds set the cubic forces' share, which says little of a loosely held atom.", "The carriers' medians are weighted by the heat that each mode carries, and that of the free path needn't be the product of the other two. These medians follow whichever modes still carry the heat, so more scattering can raise them.", "Branches are counted from the lowest at each wavevector.", "The phonons' mesh has 4,913 wavevectors, and a listed mode's share of the heat is that of all its equivalent wavevectors together. The modes nearest Γ also stand for the longer waves that the mesh misses, so their shares, and those of the lowest frequencies, depend on the mesh.", "Tunnelling between branches is in the conductivity, and is left out of the shares of the heat and of the medians.", "The grains' walls are taken to scatter every phonon.", "The 4f levels of Tb, which scatter phonons and hold heat in a real crystal, are left out.", "Wavevectors q are in the reciprocal axes of the conventional cell.", "Our tests of these vibrations against measurement had no crystal with a partly filled 4f shell in the core.", "The values leave out spin–orbit coupling.", "The remaining notes are on the crystal's structure and ground state.", "Tb is calculated as trivalent, with its 4f electrons held in the core, so their moment and levels are left out. Its PAW file is pslibrary's, regenerated with an added f projector that was set by agreement with VASP.", "The ground state's values with spin–orbit coupling are our DFT code's without it, plus the changes that VASP finds in r²SCAN, since our DFT code can't add it with our PAW files that hold 4f electrons in the core."], "caution": "The crystal's structure or ground state is in some doubt; see the notes after the results.", "values": {"conductivity_W_per_m_K": 8.6, "isotopically_pure_conductivity_W_per_m_K": 8.8, "conductivity_in_100_nm_grains_W_per_m_K": 6.1, "frequency_below_which_heat_is_carried_in_100_nm_grains_cm-1": {"50%": 88, "90%": 145}, "percent_of_heat_by_the_lowest_three_branches_in_100_nm_grains": 79, "lattice_thermal_diffusivity_mm2_per_s": 4.5, "isochoric_heat_capacity_MJ_per_m3_K": 1.88, "heat_carriers": {"median_free_path_nm": 29, "median_speed_km_per_s": 2.4, "median_lifetime_ps": 12, "percent_of_heat_capacity_that_carries_half_the_heat": 3.5}, "frequency_below_which_heat_is_carried_cm-1": {"50%": 74, "90%": 142}, "percent_of_heat_by_frequency_cm-1": {"0 to 40": 19, "40 to 60": 20, "60 to 80": 16, "80 to 100": 11, "100 to 120": 15, "120 to 140": 7, "140 to 160": 11, "over 160": 1}, "percent_of_heat_by_branch": {"1": 18, "2": 24, "3": 41, "4": 9, "5": 5, "6": 2, "7 to 9": 1}, "modes_that_carry_the_most_heat": [{"branch": 3, "at": "q = (3/17, 1/17, 1/17)", "equivalent_wavevectors": 24, "frequency_cm-1": 47, "speed_km_per_s": 4.5, "lifetime_ps": 39, "percent_of_heat": 3.8}, {"branch": 3, "at": "q = (1/17, 1/17, 1/17)", "equivalent_wavevectors": 8, "frequency_cm-1": 23, "speed_km_per_s": 4.3, "lifetime_ps": 63, "percent_of_heat": 2.6}, {"branch": 3, "at": "q = (2/17, 2/17, 0)", "equivalent_wavevectors": 12, "frequency_cm-1": 39, "speed_km_per_s": 4.3, "lifetime_ps": 51, "percent_of_heat": 2.5}, {"branch": 2, "at": "q = (5/17, 3/17, 1/17)", "equivalent_wavevectors": 48, "frequency_cm-1": 51, "speed_km_per_s": 2.8, "lifetime_ps": 24, "percent_of_heat": 1.6}, {"branch": 3, "at": "q = (4/17, 2/17, 0)", "equivalent_wavevectors": 24, "frequency_cm-1": 62, "speed_km_per_s": 4.3, "lifetime_ps": 18, "percent_of_heat": 1.4}, {"branch": 3, "at": "q = (2/17, 0, 0)", "equivalent_wavevectors": 6, "frequency_cm-1": 30, "speed_km_per_s": 4.8, "lifetime_ps": 38, "percent_of_heat": 1.3}, {"branch": 3, "at": "q = (2/17, 2/17, 2/17)", "equivalent_wavevectors": 8, "frequency_cm-1": 46, "speed_km_per_s": 4.1, "lifetime_ps": 48, "percent_of_heat": 1.3}, {"branch": 3, "at": "q = (3/17, 3/17, 1/17)", "equivalent_wavevectors": 24, "frequency_cm-1": 58, "speed_km_per_s": 4.1, "lifetime_ps": 17, "percent_of_heat": 1.2}], "heat_capacity_weighted_anharmonic_linewidth_percent_of_frequency": 1.1, "cubic_forces_at_classical_thermal_displacements_percent_of_harmonic": 14, "four_phonon_percent_of_heat_carrying_phonons_scattering": 8, "tunnelling_percent_of_conductivity": 1}, "structure": {"cell": {"a": 6.333}, "sites": [["Tb", "4a", 0, 0, 0], ["Ni", "4c", 0.25, 0.25, 0.25], ["Sb", "4b", 0.5, 0.5, 0.5]], "relaxed_in": "r²SCAN", "starting_structure": "a measured one from the Crystallography Open Database"}, "ground_state": {"method": "r²SCAN", "program": "our DFT code", "energy_above_hull_meV_per_atom": 0, "magnetic_order_without_4f_moments": "none"}, "notes_on_the_results": {"notes": ["The conductivity would be 11% higher without four-phonon scattering, and 3% lower in the relaxation-time approximation.", "Our own correction for the longest sound waves, which phono3py's mesh samples poorly, gives 5% of the conductivity.", "By the fitted force constants, the lowest optical mode at Γ is 161 cm⁻¹, with 64% of its kinetic energy on Sb, 25% on Tb and 11% on Ni; and the lowest mode of the waves that double the cell, at X, is 83 cm⁻¹, moving the atoms mostly along the wavevector, with 61% of its kinetic energy on Tb and 39% on Sb. A mode can be low because its atoms are heavy, so these shares needn't show which atom is held most loosely.", "A separate calculation of its harmonic spectrum, by frozen waves, found no imaginary mode at its own wavevectors.", "The remaining notes are on the crystal's structure and ground state.", "Learned potentials relaxed some other structures of this formula and put them higher, and DFT didn't calculate them, so one may still be lower.", "Without spin–orbit coupling, a narrow gap in r²SCAN of a compound of Sb, Te, Hg or Tl can be too wide as well as too narrow."]}, "run_times": {"this_property": ["Drawing of randomly displaced supercells: 1 s on 4 vCPUs (Intel Xeon).", "Our DFT code, r²SCAN single point, 82 runs: from 15 s (18 atoms, 48 k-points) to 73 s (30 atoms, 80 k-points) on 16 vCPUs (AMD EPYC), summing to 41 min.", "Our DFT code, r²SCAN DFPT permittivity and Born charges with their ground state (3 atoms, 7×7×7 k-mesh, 10×10×10 non-uniform k-mesh for the field's response in a reduced basis): 76 s on 4 vCPUs (AMD EPYC).", "phono3py and FourPhonon, phonon Boltzmann transport with three-phonon scattering and randomly sampled four-phonon processes, after a fit of force constants to given forces (3 atoms, 4,913 three-phonon q-points): 88 s on 16 vCPUs (AMD EPYC).", "Together these used 12 vCPU-hours."]}}